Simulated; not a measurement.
{"formula": "K2Co(HPO3)2·2H2O", "space_group": "C2/m", "property": "magnetic ordering temperature, exchange couplings and magnons", "method": {"name": "r²SCAN+U (U = 2.3 eV on Co) fit to collinear orders' energies, with a classical Monte Carlo", "program": "The DFT code and UppASD 6.0.2", "known_error": "On oxides and fluorides with a U it was mostly too low, and came within a quarter of the measured ordering temperature for 7 of 9 in our first test but only 1 of 11 in a second, where it gave 0.1 to 2 times the measured one, and it was far too high for a ferromagnetic iodide."}, "notes": ["The couplings are from the energies of collinear orders, with the relaxed crystal held. 10 runs were made, in cells of up to 38 atoms. The k-meshes have 24 to 36 points.", "They are fitted to E = −Σ J e·e over pairs of unit vectors, so a positive J favours parallel spins. There are 5 couplings, out to 9.0 Å, which take in those of longer bonds. They have as many terms as there are energies, so nothing tests the fit.", "The Curie–Weiss temperature is much rougher than an ordering temperature, and can have the wrong sign where couplings compete.", "A coupling's neighbours are the number of such pairs that an atom of its first site has, on average.", "With the same couplings, quantum spins S would have mean-field and Curie–Weiss temperatures (S + 1)/S times as large as these classical ones.", "With a U the couplings and magnons may still be too strong. Classical spins order too low, which can hide that in the temperature.", "The remaining notes are on the crystal's structure and ground state.", "In our tests on oxides, the gap in r²SCAN with a U missed measured ones by 0.5 eV on average, and was about as often too wide as too narrow.", "r²SCAN+U can choose the wrong magnetic order, or give one to a crystal that really has none."], "caution": "Some of these results are doubtful; see the notes after them.", "values": {"neel_temperature_K": 1.9, "mean_field_temperature_K": 5.0, "curie_weiss_temperature_K": -5.1, "model_keeps_the_order": true, "magnon_bandwidth_meV": 0.87, "fastest_magnon_speed_km_per_s": 0.6, "mean_spins_with_what_they_induce_μB": {"Co": 3.0}, "chief_couplings": [{"pair": "Co–Co", "distance_Å": 5.32, "neighbours": 2, "spins": "opposed", "J_meV": -0.48}, {"pair": "Co–Co", "distance_Å": 6.83, "neighbours": 4, "spins": "half opposed", "J_meV": 0.0}, {"pair": "Co–Co", "distance_Å": 7.32, "neighbours": 2, "spins": "opposed", "J_meV": -0.16}, {"pair": "Co–Co", "distance_Å": 7.75, "neighbours": 4, "spins": "half opposed", "J_meV": -0.01}, {"pair": "Co–Co", "distance_Å": 9.05, "neighbours": 4, "spins": "parallel", "J_meV": 0.0}]}, "structure": {"cell": {"a": 12.585, "b": 5.318, "c": 7.32, "beta": 115.88}, "sites": [["K", "4i", 0.3373, 0, 0.2134], ["Co", "2a", 0, 0, 0], ["H", "4i", 0.2301, 0, 0.6134], ["H", "8j", 0.0316, 0.1485, 0.3513], ["P", "4i", 0.3505, 0, 0.757], ["O", "4i", 0.0151, 0, 0.7157], ["O", "4i", 0.4223, 0, 0.6343], ["O", "8j", 0.1349, 0.2636, 0.1159]], "relaxed_in": "r²SCAN+U (U = 2.3 eV on Co)", "starting_structure": "a measured one from the Crystallography Open Database"}, "ground_state": {"method": "r²SCAN+U", "program": "dft", "energy_above_hull_meV_per_atom": 45, "magnetic_order": "antiferromagnetic"}, "notes_on_the_results": {"notes": ["All of one atom's couplings add up to: Co +1.28 meV. In such a sum each counts as positive where it favours this order. In the model, parallel spins lie 1.3 meV per spin above this order, with the structure held.", "In the model this order is stable against every small turn, so no spiral, canting or other order lies lower.", "In one direction its order has next to no stiffness, since its layers or chains are hardly coupled or since couplings cancel, and a lone layer or chain of such spins never quite orders. So the Monte Carlo's figure is only an estimate: the temperature at which the order spreads across the finite sample that was simulated, or across one of its layers. Whether and where the real crystal orders would depend on its anisotropy and on quantum fluctuations, which are left out.", "The magnons are from linear spin-wave theory without anisotropy. The long waves' speed in the slowest direction couldn't be settled.", "The remaining notes are on the crystal's structure and ground state.", "The lowest calculated mixture of competing phases rests on the fitted energy of Co, with which that metal's compounds are usually off by 0.1 eV for each of its atoms, and seldom by over 0.3. Alloys and other metal-rich compounds of Co are left out in r²SCAN+U, and one of them might lower the mixture."]}, "run_times": {"this_property": ["r²SCAN+U single point, 10 runs (38 atoms, spin-polarised): from 6 s (25 k-points) to 20 s (36 k-points) on 16 vCPUs (AMD EPYC), summing to 2.3 min.", "UppASD, classical Heisenberg Monte Carlo temperature scan with the model's ground state and spin waves (2 spins and 16 couplings per cell, supercells of some thousands of spins): 26 s on 16 vCPUs (AMD EPYC).", "Together these used 44 vCPU-minutes."]}}